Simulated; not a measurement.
{"formula": "Ba3Pd2Zn4", "space_group": "C2/m", "property": "plasma frequency and Fermi velocity", "method": {"name": "r²SCAN", "program": "The DFT code and BoltzTraP2 26.3.1", "known_error": "In our tests on 28 metals, its plasma frequencies missed the measured ones by 13% in the median and were mostly too high, most of all in the magnets Fe and FeSn, at 1.7 and 2.6 times the measured."}, "notes": ["BoltzTraP2 interpolated the bands from 1691 irreducible k-points. The sums over the Fermi surface are at 300 K, without spin–orbit coupling. The plasma frequency is Drude's, unscreened. All electrons are taken to have one mean free path λ, which isn't calculated. Correlations that make electrons heavier are left out."], "structure": {"cell": {"a": 12.169, "b": 4.474, "c": 9.132, "beta": 100.37}, "sites": [["Ba", "2a", 0, 0, 0], ["Ba", "4i", 0.3315, 0, 0.3404], ["Pd", "4i", 0.3883, 0, 0.7243], ["Zn", "4i", 0.0536, 0, 0.3802], ["Zn", "4i", 0.2772, 0, 0.9401]], "relaxed_in": "r²SCAN", "starting_structure": "a calculated one from the Alexandria database"}, "values": {"plasma_frequency_eV": 3.64, "rms_fermi_velocity_1e5_m_per_s": 4.41, "resistivity_times_mean_free_path_1e-16_ohm_m2": 18.3, "lowest_plasma_frequency_eV": 3.05, "highest_plasma_frequency_eV": 3.96, "resistivity_times_mean_free_path_along_best_axis_1e-16_ohm_m2": 15.9, "resistivity_times_mean_free_path_along_worst_axis_1e-16_ohm_m2": 22.2}, "ground_state": {"method": "r²SCAN", "program": "dft", "energy_above_hull_meV_per_atom": 33, "magnetic_order": "none"}, "notes_on_the_results": {"notes": ["The plasma frequency is 3.96 eV at 15° from [10−1], 3.85 along b and 3.05 at 2° from [101], with a root mean square of 3.64. On their own k-mesh, these sums have 0.71 states per eV and atom at the Fermi level.", "The resistivity times λ is 15.9 × 10⁻¹⁶ Ω m² at 6° from [10−1], 17.8 along b and 22.2 at 10° from [101], with a harmonic mean of 18.3."]}, "run_times": {"this_property": ["r²SCAN single point with band energies, 7 runs (9 atoms, 200 k-points): from 13 s (bands at 104 k-points) to 44 s (bands at 1,691 k-points) on 16 vCPUs (AMD EPYC), summing to 2.6 min.", "BoltzTraP2, band interpolation and Boltzmann transport, 4 runs (9 atoms, 6 bands): from 4 s (104 irreducible k-points) to 11 s (1,691 irreducible k-points) on 4 vCPUs (AMD EPYC), summing to 23 s.", "Together these used 43 vCPU-minutes."]}}